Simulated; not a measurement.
{"formula": "InMoS2", "space_group": "P6_3/mmc", "property": "optical response and colour of a metal", "method": {"name": "r²SCAN+rVV10", "program": "dft", "known_error": "In our tests on 21 metals, its reflectance near 633 nm missed the measured one by 4 percentage points in the median, but by 19 to 28 in copper, TiN and AuAl₂, and in an earlier test by 38 in VN."}, "notes": ["The spectrum is that of independent particles, without local fields or spin–orbit coupling. The free electrons' damping isn't calculated, but taken as 0.1 eV. The transitions between bands are smeared by 0.1 eV, and their lifetimes, which would smooth peaks and dips, are left out.", "A reflectance is a flat surface's at normal incidence, and the colour is that of its mirror reflection in daylight. They and ε are means over polarisations. The film is free-standing and has that mean ε, and the sunlight is AM1.5G. The sphere is far smaller than the wavelength, and a value for a range is a mean over photon energy. The dip is the lowest clear local minimum from 390 to 750 nm, and its place is only rough.", "Local fields would change ε most for light polarised perpendicular to its layers.", "The lowest plasmon is taken as the first energy at which ε₁ rises through zero with an ε₂ under 2, or under 5 if that zero is sharp. The strongest peak of energy loss can lie far higher. Over 8 eV ε₁ often grazes zero, so the plasmon can be many eV wide, and another zero could have counted. Its energy hasn't been tested against measurement."], "structure": {"cell": {"a": 3.18, "c": 18.183}, "sites": [["In", "2a", 0, 0, 0], ["Mo", "2b", 0, 0, 0.25], ["S", "4f", "1/3", "2/3", 0.1636]], "relaxed_in": "r²SCAN+rVV10", "starting_structure": "a calculated one from the Alexandria database"}, "values": {"unscreened_plasma_energy_of_free_electrons_eV": 5.6, "least_unscreened_plasma_energy_over_polarisations_eV": 3.83, "polarisation_of_plasmon_and_onset": "across c", "lowest_plasmon_eV": 9.23, "interband_onset_eV": null, "reflectance_percent": {"450 nm": 38, "550 nm": 36, "633 nm": 32, "650 nm": 30}, "permittivity_at_633_nm": {"ε1": 4.3, "ε2": 7.5}, "dip_in_reflectance": {"wavelength_nm": 690, "reflectance_percent": 27}, "interband_ε2": {"0.5 eV": 14, "0.75 eV": 19, "1 eV": 16, "1.25 eV": 6.5, "1.5 eV": 4.2, "2 eV": 7.2, "3 eV": 13, "5 eV": 10}, "colour_CIELAB": {"L*": 66, "a*": -2, "b*": -3, "C*": 4}, "sunlight_absorbed_by_an_opaque_piece_percent": 50, "daylight_through_a_10_nm_film_percent": 44, "width_of_hyperbolic_range_eV": 0.0, "absorption_of_a_small_sphere_in_water_um2_per_um3": {"400 to 700 nm": 13, "700 to 1350 nm": 11}, "mean_interband_ε2_from_800_to_2500_nm": 12}, "ground_state": {"method": "r²SCAN+rVV10", "program": "dft", "energy_above_hull_meV_per_atom": 77, "magnetic_order": "none"}, "notes_on_the_results": {"notes": ["The free electrons' plasma energy is 5.60 eV (6.3 across c and 3.8 along c). The plasmon is given for light polarised across c, where the crystal conducts best. That polarisation's ε₁ first rises through zero at 1.73 eV, but with an ε₂ of 5.5 that is too damped to count as a plasmon. The lowest zero that is sharp, or has little loss, is the plasmon at 9.23 eV.", "Up to 8 eV, the mean ε₂ of the transitions between bands has local peaks of 19 at 0.7 eV, 13 at 3.2 eV, 12 at 4.4 eV and 13 at 5.7 eV. For light polarised across c, the ε₂ of the transitions between bands is already over 1 at 0.3 eV, the lowest energy that is looked at, so no onset is given. A clear window, in which it stays under 1 just above the plasmon, is looked for only where the plasmon lies under 5 eV.", "At 633 nm, by axis, ε is 3.3 + 9.9i across c and 6.4 + 2.7i along c. Depending on the polarisation, it reflects 37% across c and 21% along c, a contrast of 16 points.", "Between 0.5 and 5 eV, a small sphere of it in water absorbs with its most prominent peak at 1.63 eV, where its cross-section for each volume is 28 μm² per μm³ and ε is −3.5 + 4.8i for the polarisation that absorbs most. By 5 eV that cross-section has risen further, to 47. The sphere's plasmon needs ε₁ near −3.5 and a small ε₂.", "From 4.45 eV to 5.74 eV, ε₁ is negative for one polarisation and positive for another, and that is the widest of several such stretches. But to count as hyperbolic it has to be larger in size than ε₂ in both, and no such range is 0.05 eV wide. Within that stretch it comes nearest at 5.04 eV, where ε is −3.5 + 8.9i across c and 5.9 + 12i along c."]}, "run_times": {"this_property": ["r²SCAN+rVV10 single point with independent-particle optics (8 atoms, 588 k-points, 97 bands, k·p interpolation between the k-points): 2.6 min on 4 vCPUs (Intel Xeon)."]}}